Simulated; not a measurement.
{"formula": "MnRh3Ga2", "space_group": "P-3m1", "property": "phonon-limited electrical resistivity", "method": {"name": "Harmonic phonons and their coupling to each spin's electrons by linear response in PBEsol, without spin–orbit coupling, and then the Boltzmann equation with the spins held in the ground state's order, whose result our own script scales to the converged plasma energies", "program": "our DFT code", "known_error": "It leaves out magnons and disorder of the spins, and in our tests it gave 0.24 to 0.79 times the measured resistivities of seven magnets that are ordered at 300 K, and Fe's current a polarisation of 21%, against 77% measured in a film (arXiv:2412.20531)."}, "notes": ["The mesh of phonons stands for a supercell 13 Å wide.", "The resistivity that is given without an axis is the inverse of the conductivity's mean over directions, any mean free path is a mean too, and each plasma energy a root mean square.", "The current is shared between the spins by Ziman's formula, as if only phonons scattered, and no collision flipped a spin.", "Magnons and disorder of the spins are left out. They add to the resistivity and mix the two spins' currents, the more so the nearer the ordering temperature is, which isn't calculated here.", "A magnet's phonons are interpolated plainly, with no correction from the mesh for the Fermi surface, which can put λ a fifth or more off.", "These numbers are for spins that are held in order, which can itself make directions differ. If the real crystal orders only below 300 K, or not at all, then at 300 K its current isn't polarised, and any disordered moments may scatter more than the phonons do.", "It's in PBEsol since we don't run r²SCAN's linear response on magnets.", "The remaining notes are on the crystal's structure and ground state.", "r²SCAN can give a metal moments that are too large, or that the real one lacks, and can choose the wrong order."], "caution": "Some of these results are doubtful; see the notes after them.", "structure": {"cell": {"a": 4.255, "c": 5.219}, "sites": [["Mn", "1a", 0, 0, 0], ["Rh", "1b", 0, 0, 0.5], ["Rh", "2d", "1/3", "2/3", 0.1787], ["Ga", "2d", "1/3", "2/3", 0.6813]], "relaxed_in": "r²SCAN", "starting_structure": "a guess, made by putting other elements into another crystal's structure, and relaxing or resizing it with learned potentials"}, "values": {"resistivity_300K_microohm_cm": 9.9, "resistivity_by_axis_300K_microohm_cm": {"a": 9.1, "c": 12}, "current_weighted_mean_free_path_300K_nm": 23, "currents_spin_polarisation_towards_the_majority_percent": 6, "largest_size_of_that_polarisation_along_any_direction_percent": 8, "carriers_by_spin": {"majority": {"plasma_energy_eV": 3.0, "states_at_fermi_level_per_eV_per_atom": 0.2, "electron_phonon_coupling_lambda": 0.15, "transport_electron_phonon_coupling": 0.15}, "minority": {"plasma_energy_eV": 2.2, "states_at_fermi_level_per_eV_per_atom": 0.09, "electron_phonon_coupling_lambda": 0.09, "transport_electron_phonon_coupling": 0.1}}}, "ground_state": {"method": "r²SCAN", "program": "our DFT code", "energy_above_hull_meV_per_atom": 0, "magnetic_order": "ferromagnetic"}, "repeats": [{"of": "the Boltzmann equation for a magnet", "report": ["Resistivity of a magnet: ABINIT couldn't repeat it. On the meshes that this cell needs, the calculation could outlast the 20 hours that a run is given here."]}], "notes_on_the_results": {"notes": ["The values aren't for the structure given, but for the one to which it relaxes again in PBEsol, where its volume is 1.9% smaller. The moments within its atoms' spheres are 9% below the ground state's, and its net moment is 4.39 μB per formula unit, against the ground state's 4.67.", "Any mean free path isn't scaled to the converged plasma energies, and its convergence wasn't checked. With an eighth of the points on the mesh for the Fermi surface, the resistivity differs by up to 4%. For any spin that carries much of the current, the full mesh's density of states is within 3% of the converged one. The phonons' own mesh wasn't refined. At q = (0.5, 0, 0) and q = (0.5, 0, 0.5) in the reciprocal axes of the cell that is given, where a distortion would double the primitive cell, the phonons are merely interpolated, so an instability there could be missed.", "The remaining notes are on the crystal's structure and ground state.", "Learned potentials relaxed some other structures of this formula and put them higher, and DFT didn't calculate them, so one may still be lower."]}, "run_times": {"this_property": ["Our DFT code, PBEsol single point, 2 runs (6 atoms, spin-polarised): 7 s (135 k-points) and 16 s (1,152 k-points) on 4 vCPUs (Intel Xeon).", "Our DFT code, PBEsol relaxation (6 atoms, 525 k-points, spin-polarised, 5 steps): 21 s on 4 vCPUs (Intel Xeon).", "Our DFT code, PBEsol DFPT electron–phonon coupling with its ground state and Boltzmann resistivity (6 atoms, 486 k-points, 18-point q-mesh, 9,216-point fine k- and q-mesh, spin-polarised): 14 min on 60 vCPUs (AMD EPYC).", "Together these used 14 vCPU-hours."]}}